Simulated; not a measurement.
{"subject": "MgZnO₂ with Hf on 12.5% of the Mg sites (2.6×10²¹ cm⁻³)", "series": ["Dopants on 12.5% of the Mg sites of MgZnO₂ (2.6×10²¹ cm⁻³)", "Hf on Mg in MgZnO₂"], "host": {"name": "MgZnO₂", "space_group": "Pmc2_1", "conventional_vectors_ang": {"a": [-3.265, 0.0, 0.0], "b": [0.0, 5.614, 0.0], "c": [0.0, 0.0, -5.153]}, "about": "Its lattice was relaxed beforehand in our DFT code, with r²SCAN. It's an ordered model of an alloy whose real crystals are usually disordered.", "conduction_edge_at": "Γ", "valence_edge_at": "Γ"}, "cell": {"about": "One neutral dopant in a periodic cell with the undoped lattice, so the dopants form an ordered array, all of them substitutional, with no pairs, clusters or compensating defects. It doesn't show whether so much can be dissolved, or how much of it would be active in a real sample. In particular, one neutral dopant can't form a negative DX centre by taking another's electron.", "formula": "Mg7Zn8O16Hf", "nearest_dopants_apart_ang": 7.6, "vectors_ang": [[0.0, -5.614, 5.153], [0.0, 5.614, 5.153], [-6.529, 0.0, -5.153]]}, "structure": {"method": "r²SCAN in VASP 6.6.1 (our patched build), on a k-mesh of 4×4×4, shifted off Γ, with our own optimiser. PBEsol first relaxed 6 starts with no symmetry in a cell of 64 atoms: the dopant on its site, with its neighbours moved out or in, with a bond broken in either of two ways, and shaken. r²SCAN then relaxed the lowest few there, each with the symmetry that it nearly had, and the best once more with no symmetry and a bond stretched. That search was repeated in a cell of 32 atoms, where free electrons cost more, and its best form, if new, was tried too. The lowest, and up to five others that might be lower at this concentration, were then relaxed in this cell. A form with less symmetry is taken only if it's lower by about 0.03 eV. In r²SCAN, a dopant whose valence differs from the replaced atom's began with a moment, and unless one is given lost it, or was lower without it. A hybrid's own relaxation, which wasn't run, might trap a carrier that this leaves free.", "known_error": "The search can miss a lower form for a dopant with two or more spare electrons. ", "site": "Mg site, beside 4 O", "point_group": "m", "keeps_the_site's_symmetry": true, "dopant's_move_ang": 0.14, "bonds_ang": ["O 1.963", "O 1.963", "O 1.967", "O 2.062"], "the_replaced_atom's_bonds_ang": ["O 1.957", "O 1.957", "O 1.967", "O 1.973"], "atoms_near_the_dopant_ang": ["Hf 0.000 0.000 0.000", "O 1.785 0.409 0.706", "O -1.785 0.410 0.706", "O 0.000 -0.196 -1.957", "O 0.000 -1.994 0.523", "Zn 1.341 2.587 -0.111", "Zn -1.341 2.587 -0.111", "O 0.000 -0.152 3.105", "Zn 1.669 0.836 -2.631", "Zn -1.669 0.836 -2.631", "Zn 1.700 0.777 2.640", "Zn -1.700 0.777 2.640", "Mg 0.000 -2.036 2.529", "Mg 0.000 -2.090 -2.613", "Zn 1.756 -2.930 -0.004", "Zn -1.756 -2.930 -0.004", "Mg -3.418 -0.284 -0.038", "Mg 3.418 -0.284 -0.038", "O 3.202 -0.207 -1.978", "O -3.202 -0.207 -1.978"], "other_forms": [{"energy_over_it_eV": 0.3, "site": "Mg site, beside 4 O", "point_group": "m", "keeps_the_site's_symmetry": true, "dopant's_move_ang": 0.09, "bonds_ang": ["O 1.959", "O 1.960", "O 1.962", "O 1.962"]}], "notes": ["Here the host is distorted throughout the cell, which changes its bands too."]}, "lattice_strain": {"method": "r²SCAN in VASP 6.6.1 (our patched build): the doped cell's stress, less the undoped cell's and corrected for the plane waves' cutoff and the forces left on its atoms, over the host's stiffness. This is the strain that would free the cell, to first order, averaged over the dopant's orientations. It includes the free carriers' own effect. The bands below are at the undoped lattice, and the gap's further change is the undoped host's under this strain, in r²SCAN.", "known_error": "Against measured lattices, for 17 dopants in Si, Ge, diamond, GaAs, GaSb and two oxides, the median error in the strain over the dopants' density was 0.25 Å³, or 9%, with every sign right, which passed our check. In those oxides, Nb's in SrTiO₃ was 1% too large, and Sn's in In₂O₃ 37% too small. It has no layered host.", "mean_linear_strain_percent": 0.963, "by_axis_percent": {"along a": -0.062, "along b": 1.695, "along c": 1.256}, "linear_strain_over_the_dopants'_density_ang3": 3.64, "gap's_further_change_eV": -0.119}, "bands": {"method": "Each method is a self-consistent run in VASP 6.6.1 (our patched build) on the structure above, with a Gaussian smearing of 0.08 eV and no spin–orbit coupling. Our own script unfolds its orbitals by projecting them on the host's Bloch states. A doped cell's band edge is where most of the weight of the host's edge state has gone, so the dopant's own states may lie in the gap beyond it. Where the dopant splits degenerate states, an edge or valley is the mean of those that fold onto one k-point of the cell. Changes are from the same cell with no dopant, and an edge's own shift is against the mean potential at the cores of the host's atoms beyond the dopant's neighbours. A share on an atom is that of the weight within all the atoms' spheres. Carriers count as free where over half of their orbital (or 35%, if that gives a whole number of them) lies on the host's few states nearest the edge, or nearly all on its nearest dozen, and the edge itself holds some. Two filled orbitals that share one such state evenly count as one. The plane waves reach 430 eV, with the PAW files Hf_pv, Mg_GW, O_GW and Zn_GW. Levels are from the doped cell's valence edge, and their ranges are over the k-points that were run. The dopant's own are the states with over a quarter of their weight on it, within the energies that were looked at. For these levels, an edge that isn't well defined is taken as the undoped cell's, aligned by the potential at the cores, or, in a cell with no free carriers or partly filled band, as its lowest empty level, if that is higher.", "known_error": "Which of a dopant's carriers are bound, and its own levels, weren't checked against measurements, and one dopant in a cell can't be a mixture of charge states. Mo on 6.25% of In₂O₃'s In sites has no free electrons here in HSE06, though measured Mo-doped films have 2 to 5×10²⁰ cm⁻³. In our tests on F in ZnO and Al in Si, a cutoff of 620 eV with finer grids moved the meta-GGAs' change of gap, Fermi level and mass by at most 1%. For Al in 54 atoms of Si, a finer k-mesh moved HSE06's by 3%, 1% and under 1%. The array's shape matters. For 147 dopants in two shapes of cell, scaled to one concentration, r²SCAN's change of gap differed by a median of 0.012 eV (28% of it), and for one in ten by over 0.04 eV, or more than its own size.", "HSE06, a screened hybrid": {"k_mesh": "3×3×3, through Γ", "spin": "It was run without spin.", "outcome": "It gives no free carriers.", "undoped_gap_eV": 3.845, "conduction_edge": {"note": "It isn't well defined, since the dopant spreads its weight over levels that lie well apart.", "split_between": [{"shift_eV": -1.137, "weight_percent": 70}, {"shift_eV": 1.381, "weight_percent": 25}]}, "valence_edge": {"shift_eV": -0.185, "weight_kept_percent": 74, "on_the_dopant_percent": 0.3, "split_between": [{"shift_eV": -0.441, "weight_percent": 32}, {"shift_eV": 0.014, "weight_percent": 41}]}, "gap_between_the_cell's_filled_and_empty_bands_at_the_k_points_run_eV": 1.63, "impurity_bands_in_the_gap": [{"range_at_its_few_k_points_eV": [2.89, 3.78], "on_the_dopant_percent": 15, "on_its_neighbours_percent": 18, "can_hold_electrons": 2}], "dopant's_own_levels": [{"shell": "d", "lies": "in the conduction band", "mean_eV": 7.58, "range_eV": [6.39, 8.73], "filled_percent": 0, "on_the_dopant_percent": 41}], "energies_looked_at_eV": [-1.2, 8.9], "notes": ["Its k-mesh is too coarse to give a wide band's mean level or filling, and may part one such band into several entries."]}, "r²SCAN, a meta-GGA": {"k_mesh": "6×6×6, shifted off Γ", "spin": "It was run without spin.", "outcome": "It gives no free carriers.", "undoped_gap_eV": 2.657, "conduction_edge": {"note": "It isn't well defined, since the dopant spreads its weight over levels that lie well apart.", "split_between": [{"shift_eV": -0.654, "weight_percent": 77}, {"shift_eV": 1.48, "weight_percent": 18}]}, "valence_edge": {"shift_eV": -0.195, "weight_kept_percent": 74, "on_the_dopant_percent": 0.3, "split_between": [{"shift_eV": -0.431, "weight_percent": 28}, {"shift_eV": -0.051, "weight_percent": 46}]}, "gap_between_the_cell's_filled_and_empty_bands_at_the_k_points_run_eV": 1.091, "impurity_bands_in_the_gap": [{"mean_eV": 2.96, "range_eV": [2.2, 3.22], "filled_percent": 100, "on_the_dopant_percent": 14, "on_its_neighbours_percent": 18, "can_hold_electrons": 2}], "dopant's_own_levels": [{"shell": "d", "lies": "in the conduction band", "mean_eV": 6.44, "range_eV": [5.23, 9.48], "filled_percent": 0, "on_the_dopant_percent": 41}], "energies_looked_at_eV": [-1.2, 7.8]}, "TASK, a meta-GGA made for band gaps": {"k_mesh": "6×6×6, shifted off Γ", "spin": "It was run without spin.", "outcome": "It gives no free carriers.", "undoped_gap_eV": 3.776, "conduction_edge": {"note": "It isn't well defined, since the dopant spreads its weight over levels that lie well apart.", "split_between": [{"shift_eV": -1.125, "weight_percent": 63}, {"shift_eV": 1.11, "weight_percent": 31}]}, "valence_edge": {"shift_eV": -0.207, "weight_kept_percent": 73, "on_the_dopant_percent": 0.3, "split_between": [{"shift_eV": -0.463, "weight_percent": 30}, {"shift_eV": -0.025, "weight_percent": 43}]}, "gap_between_the_cell's_filled_and_empty_bands_at_the_k_points_run_eV": 1.523, "impurity_bands_in_the_gap": [{"mean_eV": 3.38, "range_eV": [2.86, 3.57], "filled_percent": 100, "on_the_dopant_percent": 16, "on_its_neighbours_percent": 17, "can_hold_electrons": 2}], "dopant's_own_levels": [{"shell": "d", "lies": "in the conduction band", "mean_eV": 7.5, "range_eV": [5.93, 11.56], "filled_percent": 0, "on_the_dopant_percent": 42}], "energies_looked_at_eV": [-1.3, 8.6]}, "LAK, a meta-GGA made for gaps and bonding": {"k_mesh": "6×6×6, shifted off Γ", "spin": "It was run without spin.", "outcome": "It gives no free carriers.", "undoped_gap_eV": 2.852, "conduction_edge": {"note": "It isn't well defined, since the dopant spreads its weight over levels that lie well apart.", "split_between": [{"shift_eV": -0.718, "weight_percent": 75}, {"shift_eV": 1.416, "weight_percent": 20}]}, "valence_edge": {"shift_eV": -0.194, "weight_kept_percent": 74, "on_the_dopant_percent": 0.3, "split_between": [{"shift_eV": -0.428, "weight_percent": 31}, {"shift_eV": -0.029, "weight_percent": 43}]}, "gap_between_the_cell's_filled_and_empty_bands_at_the_k_points_run_eV": 1.177, "impurity_bands_in_the_gap": [{"mean_eV": 3.04, "range_eV": [2.33, 3.28], "filled_percent": 100, "on_the_dopant_percent": 14, "on_its_neighbours_percent": 17, "can_hold_electrons": 2}], "dopant's_own_levels": [{"shell": "d", "lies": "in the conduction band", "mean_eV": 6.65, "range_eV": [5.42, 9.7], "filled_percent": 0, "on_the_dopant_percent": 42}], "energies_looked_at_eV": [-1.2, 8.0]}, "agreement": "The methods agree on the number of free carriers."}, "run_times": ["PBEsol relaxation of a doped cell in VASP, 12 runs (32 to 64 atoms): 76 to 1,024 s each on 8 vCPUs (AMD EPYC, Intel Xeon).", "r²SCAN relaxation of a doped cell in VASP, 8 runs (32 to 64 atoms): 572 to 4,379 s each on 32 vCPUs (AMD EPYC, Intel Xeon).", "r²SCAN relaxation of a doped cell in VASP (32 atoms): 192 s on 16 vCPUs (AMD EPYC).", "r²SCAN bands of the doped cell in VASP (32 atoms): 543 s on 32 vCPUs (AMD EPYC).", "r²SCAN stress of the doped cell in VASP (32 atoms): 632 s on 32 vCPUs (AMD EPYC).", "r²SCAN stress of the undoped cell in VASP (32 atoms): 444 s on 32 vCPUs (AMD EPYC).", "r²SCAN bands of the undoped cell in VASP (32 atoms): 404 s on 32 vCPUs (AMD EPYC).", "r²SCAN bands of the undoped cell with carriers in a uniform background in VASP (32 atoms): 374 s on 32 vCPUs (Intel Xeon).", "TASK bands of the doped cell in VASP (32 atoms): 434 s on 32 vCPUs (Intel Xeon).", "TASK bands of the undoped cell in VASP (32 atoms): 381 s on 32 vCPUs (Intel Xeon).", "LAK bands of the doped cell in VASP (32 atoms): 627 s on 32 vCPUs (Intel Xeon).", "LAK bands of the undoped cell in VASP (32 atoms): 574 s on 32 vCPUs (Intel Xeon).", "LAK bands of the undoped cell with carriers in a uniform background in VASP (32 atoms): 384 s on 32 vCPUs (AMD EPYC).", "HSE06 bands of the doped cell in VASP (32 atoms): 2,438 s on 32 vCPUs (Intel Xeon).", "HSE06 bands of the undoped cell in VASP (32 atoms): 1,768 s on 32 vCPUs (Intel Xeon).", "HSE06 bands of the undoped cell with carriers in a uniform background in VASP (32 atoms): 2,366 s on 32 vCPUs (AMD EPYC)."]}